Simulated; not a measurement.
{"reaction": "BBr3(PH3) → BBr3 + PH3", "what": "Loss of PH3 from tribromo(phosphine)boron as a neutral molecule, in the gas", "ligands": {"PH3": "phosphine"}, "about": "Each species is calculated as one uncharged molecule in vacuum, in its lowest form found, whatever its form in a real solid, liquid or vapour. Molecules are chosen to fill series, and some have never been made.", "series": ["Loss of PH3 from MBr3(PH3) as a neutral molecule, in the gas", "Loss of L from BBr3L as a neutral molecule, in the gas", "Loss of PH3 from B(PH3)Z3 as a neutral molecule, in the gas"], "method": {"program": "The DFT code, in Gaussian basis sets, with all electrons and scalar relativity (X2C).", "structures": "Shapes, conformers and spins were searched with the learned potential OrbMol-v2. The lowest few of each spin were then relaxed in PBE0-D3(BJ), which also gave the harmonic vibrations. That used x2c-TZVPPall on C and H, and the energies' basis on other atoms.", "energies": "Single points on those structures, each with a search for lower electronic states, in x2c-TZVPPall (quadruple zeta from K on) with added diffuse functions, and with no counterpoise correction. Open shells are unrestricted, and so is a singlet where that lowers it. Each species has the spin that is lowest in ωB97M-V, which is the main method. ωB97M(2) is a double hybrid.", "CCSD(T)": "On restricted Hartree–Fock orbitals, in x2c-TZVPPall, plus MP2's change on going to x2c-QZVPPall with added diffuse functions. Hf to Hg instead have cc-pwCVTZ-PP and cc-pwCVQZ-PP, with core potentials. The valence is correlated, with any shells just under it, and the rest is frozen. It isn't extrapolated to a complete basis.", "thermal_terms": "An ideal gas at 1 bar, of rigid rotors with PBE0-D3(BJ)'s unscaled harmonic vibrations. The entropy of modes under about 100 cm⁻¹ is damped by Grimme's formula. Only one conformer counts, so entropies and free energies of floppy molecules are rough. All the methods share these terms, and the spin–orbit shift.", "charges_and_bond_orders": "Intrinsic charges and spin populations come from the DFT code's own form of intrinsic atomic orbitals, and bond orders are Wiberg–Mayer indices in similar orbitals.", "spin_orbit_coupling": "Only degenerate radicals' first-order lowering is counted, from their PBE0 orbitals, or for a free atom from the DFT code's built-in PBE atom."}, "check_against_measurements": "On 25 measured binding enthalpies of neutral ligands (mostly CO on transition metals, and amines and ethers on group 13), ωB97M-V is off by a mean of 13 kJ/mol (12%), and misses the marks that were set beforehand. Its changes between like molecules are 52% off, and 23 of the 27 clear ones have the right sign. The other methods' mean errors are PBE0-D3(BJ) 14% (a miss), r²SCAN-D4 17% (a miss), ωB97M(2) 27% (a miss), CCSD(T) 9.9% on 18. CCSD(T)'s leaves out 2 cases with a free Cu atom or opposed spins, withheld by a rule made after this check showed that such values can be far off.", "check_of_the_search": "Of 139 random reactions that were searched again, with 2.5 times the effort and other random starts, 0 of 263 species and 2 of 32 saddles came out over 4 kJ/mol lower. The largest fall in a barrier was 41 kJ/mol (13%). The reaction enthalpies moved by a mean of 0.1 kJ/mol (0.04%). That leaves out 1 whose repeat hadn't ended.", "products_less_reactants": {"enthalpy_at_298_K_kJ_per_mol": {"ωB97M-V": 41.3, "PBE0-D3(BJ)": 58.2, "r²SCAN-D4": 47.2, "ωB97M(2)": 45.0, "CCSD(T)": 44.6}, "agreement": "The 5 values agree on its sign. They span 17 kJ/mol, or 41% of ωB97M-V's.", "its_parts_kJ_per_mol": {"ωB97M-V electronic energy": 50.4, "spin–orbit shift": 0.0, "PBE0-D3(BJ) zero-point energy": -11.4, "heating to 298 K": 2.3}, "PBE0-D3(BJ)_entropy_at_298_K_J_per_mol_K": 150, "ωB97M-V_Gibbs_energy_at_1_bar_kJ_per_mol": {"298 K": -4, "500 K": -35, "700 K": -65}, "D3(BJ)_dispersion's_part_of_PBE0's_value_kJ_per_mol": 14.5}, "the_broken_bond_in_PBE0-D3(BJ)": {"ligand": "PH3", "distances_Å": {"B–P": 1.951}, "bond_order": 0.9, "relaxed_force_constant_N_per_m": 171, "ligand's_intrinsic_charge_e": 0.64, "ligand's_Bader_charge_e": 0.18, "electronic_energy_to_part_the_unrelaxed_fragments_kJ_per_mol": 165, "their_relaxation_afterwards_kJ_per_mol": {"the rest": -80, "the ligand": -19}}, "ceilings_on_the_rate": {"method": "A rough ceiling, as no path was searched: the equilibrium constant, times the rate at which the two products would rejoin if every collision of hard spheres 5 Å across did so, and at most kT/h. A barrier to rejoining, a change of spin or the need to line up makes the real rate lower, perhaps by powers of ten. It's the forward rate alone, in the high-pressure limit, so a small molecule at a reactor's pressure can be far slower, and a surface far faster. The rates aren't checked against measurements, and an error of 10 kJ/mol changes one 8-fold at 300 °C. The methods share their entropies, whose error can be tenfold too, and isn't in the spread.", "200 °C": {"log10_of_the_rate_per_s": {"ωB97M-V": 13.0, "PBE0-D3(BJ)": 11.4, "r²SCAN-D4": 12.6, "ωB97M(2)": 12.8, "CCSD(T)": 12.8}, "spread_across_methods_in_powers_of_ten": 1.6, "at the cap that kT/h sets": ["ωB97M-V"]}, "300 °C": {"log10_of_the_rate_per_s": {"ωB97M-V": 13.1, "PBE0-D3(BJ)": 12.4, "r²SCAN-D4": 13.1, "ωB97M(2)": 13.1, "CCSD(T)": 13.1}, "spread_across_methods_in_powers_of_ten": 0.6, "at the cap that kT/h sets": ["ωB97M-V", "r²SCAN-D4", "ωB97M(2)", "CCSD(T)"]}, "400 °C": "In every method it's at the cap that kT/h sets, 10^13.1 per s, so the energies don't limit it."}, "species": [{"species": "BBr3(PH3)", "name": "tribromo(phosphine)boron", "formula": "H3BBr3P", "spin": "singlet", "starts_relaxed": {"by the learned potential": 32, "by DFT, until clearly higher": 4}, "in_PBE0-D3(BJ)": {"bonds_to_the_centre": [{"ligand": "Br", "count": 3, "distances_Å": {"B–Br": 1.99}, "bond_order": 0.98, "relaxed_force_constant_N_per_m": 184, "ligand's_intrinsic_charge_e": -0.14}, {"ligand": "PH3", "count": 1, "distances_Å": {"B–P": 1.951}, "bond_order": 0.9, "relaxed_force_constant_N_per_m": 171, "ligand's_intrinsic_charge_e": 0.64}], "angles_degrees": {"Br–B–Br": [114], "Br–B–P": [104]}, "centre's_charge_e": {"intrinsic": -0.23, "Bader": 1.46}, "dipole_moment_D": 5.25, "highest_filled_level_eV": -7.57, "orbital_gap_eV": 6.78, "zero_point_energy_kJ_per_mol": 90.0, "entropy_at_298_K_J_per_mol_K": 384, "strongest_harmonic_infrared_bands_[cm⁻¹,km/mol]": [[545, 64], [678, 47], [703, 196], [1009, 56], [1092, 19]], "atoms_Å": "B 0.000 0.000 0.000; Br 0.172 -1.851 -0.710; Br -0.667 1.323 -1.328; Br 1.573 0.620 1.049; P -1.434 -0.122 1.316; H -1.748 1.083 1.965; H -2.671 -0.550 0.808; H -1.191 -1.010 2.376"}}, {"species": "BBr3", "name": "boron tribromide", "formula": "BBr3", "spin": "singlet", "starts_relaxed": {"by the learned potential": 16, "by DFT, until clearly higher": 3}, "in_PBE0-D3(BJ)": {"bonds_to_the_centre": [{"ligand": "Br", "count": 3, "distances_Å": {"B–Br": 1.894}, "bond_order": 1.24, "relaxed_force_constant_N_per_m": 291, "ligand's_intrinsic_charge_e": 0.02}], "angles_degrees": {"Br–B–Br": [120]}, "centre's_charge_e": {"intrinsic": -0.05, "Bader": 1.67}, "dipole_moment_D": 0.0, "highest_filled_level_eV": -8.27, "orbital_gap_eV": 6.2, "zero_point_energy_kJ_per_mol": 15.8, "entropy_at_298_K_J_per_mol_K": 324, "strongest_harmonic_infrared_bands_[cm⁻¹,km/mol]": [[834, 570]], "atoms_Å": "B 0.000 0.000 0.000; Br 0.045 -1.893 -0.015; Br -1.156 0.911 1.192; Br 1.111 0.983 -1.178"}}, {"species": "PH3", "name": "phosphine", "formula": "H3P", "smiles": "P", "spin": "singlet"}], "run_times": ["search over shapes, conformers and spins, with the learned potential OrbMol-v2, 3 runs (4 to 8 atoms): 8 to 37 s each on 4 vCPUs (AMD EPYC).", "PBE0-D3(BJ) relaxations and vibrations, in the DFT code, 3 runs (4 to 8 atoms): 8 to 564 s each on 4 vCPUs (AMD EPYC).", "single points in four functionals, with PBE0's charges and bond orders, in the DFT code, 3 runs (4 to 8 atoms): 8 to 114 s each on 4 vCPUs (AMD EPYC).", "CCSD(T) in a triple-zeta basis, and MP2 in a quadruple-zeta one, in the DFT code (8 atoms): 76 s on 16 vCPUs (AMD EPYC).", "CCSD(T) in a triple-zeta basis, and MP2 in a quadruple-zeta one, in the DFT code (4 atoms): 27 s on 8 vCPUs (AMD EPYC).", "CCSD(T) in a triple-zeta basis, and MP2 in a quadruple-zeta one, in the DFT code (4 atoms): 4 s on 4 vCPUs (AMD EPYC).", "PBE0-D3(BJ) single points of the two unrelaxed fragments, in the DFT code (4 atoms): 12 s on 4 vCPUs (AMD EPYC)."]}